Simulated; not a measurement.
{"formula": "CaAl2SiN4", "space_group": "Pmn2_1", "property": "elastic stiffness", "method": {"name": "r²SCAN, from the stresses under strains of about 1% with the atoms relaxed, at 0 K", "program": "dft", "known_error": "In our tests of r²SCAN on semiconductors and insulators without moments, the bulk modulus was typically 6% from the measured one (167 crystals), and the shear modulus 4%, mostly too high (57)."}, "notes": ["The constants are the independent ones, in Voigt's notation, with x along a and y in the plane of a and b.", "The first three moduli are a polycrystal's, as Hill's means of Reuss's and Voigt's bounds, and they give the sound speeds and the Debye temperature. The hydrostatic bulk modulus is a single crystal's, in the limit of zero pressure. The minimum conductivity is Cahill's estimate of what vibrations alone would carry in the same solid fully disordered, at high temperature, and isn't the crystal's.", "An elastically stable crystal can still have unstable vibrations.", "The remaining notes are on the crystal's structure and ground state.", "The gap in r²SCAN is typically 20 to 30% too narrow, by our tests."], "structure": {"cell": {"a": 6.695, "b": 5.359, "c": 5.097}, "sites": [["Ca", "2a", 0, 0.17, 0], ["Al", "4b", 0.2487, 0.3364, 0.4801], ["Si", "2a", 0, 0.8059, 0.4777], ["N", "2a", 0, 0.1369, 0.5259], ["N", "2a", 0, 0.7546, 0.1369], ["N", "4b", 0.2034, 0.656, 0.6167]], "relaxed_in": "r²SCAN", "starting_structure": "a calculated one from the Alexandria database"}, "values": {"bulk_modulus_GPa": 179, "shear_modulus_GPa": 94.3, "young_modulus_GPa": 241, "poisson_ratio": 0.28, "elastically_stable": true, "elastic_constants_GPa": {"C11": 303, "C12": 158, "C13": 115, "C22": 263, "C23": 76.4, "C33": 364, "C44": 72.0, "C55": 118, "C66": 109}, "density_g_per_cm3": 3.23, "hydrostatic_bulk_modulus_GPa": 178, "bulk_modulus_bounds_GPa": [178, 181], "shear_modulus_bounds_GPa": [90.1, 98.5], "universal_anisotropy_index": 0.48, "bulk_over_shear_modulus": 1.9, "young_moduli_along_x_y_z_GPa": [195, 180, 319], "linear_compressibilities_along_x_y_z_per_TPa": [1.32, 2.49, 1.81], "longitudinal_sound_speed_km_per_s": 9.71, "transverse_sound_speed_km_per_s": 5.4, "mean_sound_speed_km_per_s": 6.01, "debye_temperature_K": 795, "minimum_lattice_thermal_conductivity_W_per_m_K": 2.2}, "ground_state": {"method": "r²SCAN", "program": "dft", "energy_above_hull_meV_per_atom": 91, "magnetic_order": "none"}, "run_times": {"this_property": ["r²SCAN relaxation in a fixed cell for the elastic constants, 7 runs (16 atoms, 96 k-points): from 12 s (1 step) to 34 s (5 steps) on 16 vCPUs (Intel Xeon), summing to 2.6 min."]}}